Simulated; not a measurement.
{"formula": "La3Rh9P2", "space_group": "P-3m1", "property": "electric field gradients and quadrupole couplings", "method": {"name": "r²SCAN", "program": "dft", "known_error": "In our tests on 74 crystals, none a known magnet or with a U, 83 quadrupole couplings lay typically 10% from the measured ones, but small ones can be far off, and in four salts with nearly degenerate d orbitals Fe's Mössbauer splittings were mostly 1.6 to 3 times too large."}, "notes": ["The gradients are for atoms at rest. Vzz is the tensor's principal value of largest size. A coupling is the size of eQVzz/h, for the isotope's tabulated quadrupole moment Q (Stone, IAEA, INDC(NDS)-0833, 2021). A site's number counts its element's sites in the structure's order.", "The gradients are those of the magnetic state, whose order, uneven filling of the orbitals or slight distortion can give a site a gradient or an asymmetry that the structure's symmetry forbids. Where it makes a site's atoms differ, the largest is given. An NQR line leaves out the hyperfine field of that order, which would split it."], "caution": "Some of these results are doubtful; see the notes after them.", "structure": {"cell": {"a": 6.157, "c": 7.406}, "sites": [["La", "1a", 0, 0, 0], ["La", "2d", "1/3", "2/3", 0.337], ["Rh", "3e", 0.5, 0, 0], ["Rh", "6i", 0.1504, 0.8496, 0.655], ["P", "2d", "1/3", "2/3", 0.7972]], "relaxed_in": "r²SCAN", "starting_structure": "a calculated one from the Alexandria database"}, "values": {"sites": {"La1": {"Vzz_1e21_V_per_m2": 3.03, "asymmetry": 0.0, "Vzz_axis": "along c", "isotope": "139La", "quadrupole_coupling_size_MHz": 15.1, "highest_NQR_line_MHz": 3.23}, "La2": {"Vzz_1e21_V_per_m2": -2.0, "asymmetry": 0.0, "Vzz_axis": "along c (towards a neighbouring P)", "isotope": "139La", "quadrupole_coupling_size_MHz": 9.98, "highest_NQR_line_MHz": 2.14}, "Rh1": {"Vzz_1e21_V_per_m2": -1.75, "asymmetry": 0.5}, "Rh2": {"Vzz_1e21_V_per_m2": -4.34, "asymmetry": 0.08}, "P": {"Vzz_1e21_V_per_m2": 0.22, "asymmetry": 0.0}}}, "ground_state": {"method": "r²SCAN", "program": "dft", "energy_above_hull_meV_per_atom": 12, "magnetic_order": "ferromagnetic", "kind_of_order_is_decided_in_this_method": false}, "notes_on_the_results": {"notes": ["At Rh1, Rh2 and P, a coarser mesh of k-points may change the gradient by up to a quarter, or by 0.04 × 10²¹ V/m² where it is small.", "The remaining notes are on the crystal's structure and ground state.", "The magnetic order is undecided, since the lowest states are too close to rank with confidence. DFT often gives a metal weak moments that the real one lacks, so this one's may not be real."]}, "run_times": {"this_property": ["r²SCAN single point with electric field gradients, 2 runs (14 atoms, spin-polarised): 35 s (448 k-points) and 48 s (972 k-points) on 16 vCPUs (AMD EPYC)."]}}